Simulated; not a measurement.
{"formula": "Ba2LaAg", "space_group": "P4mm", "property": "electric field gradients and quadrupole couplings", "method": {"name": "r²SCAN", "program": "dft", "known_error": "In our tests on 74 crystals, none a known magnet or with a U, 83 quadrupole couplings lay typically 10% from the measured ones, but small ones can be far off, and in four salts with nearly degenerate d orbitals Fe's Mössbauer splittings were mostly 1.6 to 3 times too large."}, "notes": ["The gradients are for atoms at rest. Vzz is the tensor's principal value of largest size. A coupling is the size of eQVzz/h, for the isotope's tabulated quadrupole moment Q (Stone, IAEA, INDC(NDS)-0833, 2021). A site's number counts its element's sites in the structure's order.", "The gradients are those of the magnetic state, whose order, uneven filling of the orbitals or slight distortion can give a site a gradient or an asymmetry that the structure's symmetry forbids. Where it makes a site's atoms differ, the largest is given. An NQR line leaves out the hyperfine field of that order, which would split it.", "The remaining notes are on the crystal's structure and ground state.", "r²SCAN can give a metal moments that are too large, or that the real one lacks, and can choose the wrong order."], "caution": "Some of these results are doubtful; see the notes after them.", "structure": {"cell": {"a": 4.058, "c": 10.444}, "sites": [["Ba", "1a", 0, 0, 0], ["Ba", "1b", 0.5, 0.5, 0.365], ["La", "1a", 0, 0, 0.6443], ["Ag", "1b", 0.5, 0.5, 0.7911]], "relaxed_in": "r²SCAN", "starting_structure": "a calculated one from the Alexandria database"}, "values": {"sites": {"Ba1": {"Vzz_1e21_V_per_m2": -0.85, "asymmetry": 0.0, "isotope": "137Ba", "quadrupole_coupling_size_MHz": 4.84, "highest_NQR_line_MHz": 2.42}, "Ba2": {"Vzz_1e21_V_per_m2": -3.37, "asymmetry": 0.0, "isotope": "137Ba", "quadrupole_coupling_size_MHz": 19.2, "highest_NQR_line_MHz": 9.61}, "La": {"Vzz_1e21_V_per_m2": 8.62, "asymmetry": 0.0, "Vzz_axis": "along c", "isotope": "139La", "quadrupole_coupling_size_MHz": 42.9, "highest_NQR_line_MHz": 9.2}, "Ag": {"Vzz_1e21_V_per_m2": -2.76, "asymmetry": 0.0}}}, "ground_state": {"method": "r²SCAN", "program": "dft", "energy_above_hull_meV_per_atom": 57, "magnetic_order": "antiferromagnetic"}, "notes_on_the_results": {"notes": ["At Ba1, Ba2 and Ag, a coarser mesh of k-points may change the gradient by up to a quarter, or by 0.04 × 10²¹ V/m² where it is small."]}, "run_times": {"this_property": ["r²SCAN single point with electric field gradients, 2 runs (8 atoms, spin-polarised): 89 s (512 k-points) and 5.5 min (1,176 k-points) on 16 vCPUs (AMD EPYC)."]}}